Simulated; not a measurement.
{"formula": "Rb2CrF6", "space_group": "Fm-3m", "property": "dielectric response", "method": {"name": "r²SCAN+U (U = 1 eV on Cr) finite displacements for the vibrations and the Born charges, by forces and Berry phases, and HSE06 perturbation theory for the electronic permittivity, at 0 K, in its magnetic order and averaged over that order's domains", "program": "dft", "known_error": "In our tests of this method on magnetic insulators in which HSE06 gave a value, most of them with a U, the electronic permittivity was typically 5% from the measured one (12 crystals, whose mean errors reached 10%), and the static one typically 7% (15, many measured at room temperature, whose mean errors reached 21%)."}, "notes": ["Perturbation theory here doesn't take r²SCAN with spin, so the electronic permittivity is HSE06's, on the same structure.", "The indices and the reflectance, at normal incidence, hold well below the gap and above the vibrations, and the polarisability is by Clausius and Mossotti's relation.", "Tensors have x along a and y in the plane of a and b, and a Born tensor is that of the atom at its site's listed position, with a row for each direction of the field.", "The listed frequencies are harmonic, at Γ and transverse, with each degenerate set given once. Stability away from Γ wasn't calculated.", "The remaining notes are on the crystal's structure and ground state.", "A real form can lie above another if it is made at high pressure or temperature. DFT can also misrank two forms, as r²SCAN puts rutile above anatase, and hcp Co above bcc.", "In our tests on five chlorides and bromides, the gap in r²SCAN with a U was up to 1.5 eV too narrow. We have tested no fluoride, whose gap may be several eV too narrow.", "r²SCAN+U can choose the wrong magnetic order, or give one to a crystal that really has none."], "caution": "Some of these results are doubtful; see the notes after them.", "values": {"static_permittivity": 5.19, "electronic_permittivity": 2.11, "ionic_permittivity": 3.08, "refractive_index": 1.45, "principal_refractive_indices": [1.452, 1.452, 1.452], "birefringence": 0.0, "reflectance_below_the_gap": 0.034, "electronic_polarisability_Å3_per_formula_unit": 9.86, "static_permittivity_tensor": [[5.19, 0, 0], [0, 5.19, 0], [0, 0, 5.19]], "electronic_permittivity_tensor": [[2.11, 0, 0], [0, 2.11, 0], [0, 0, 2.11]], "born_charges_e": [{"site": "Rb", "mean": 1.22}, {"site": "Cr", "mean": 3.52}, {"site": "F", "mean": -0.99, "tensor": [[-1.58, 0, 0], [0, -0.7, 0], [0, 0, -0.7]]}], "infrared_active_frequencies_cm-1": [98, 314, 609], "permittivity_that_each_adds": [2.46, 0.17, 0.44], "other_optical_frequencies_cm-1": [73, 82, 201, 292, 389, 597], "highest_polar_longitudinal_frequency_cm-1": 673}, "structure": {"cell": {"a": 8.49}, "sites": [["Rb", "8c", 0.25, 0.25, 0.25], ["Cr", "4a", 0, 0, 0], ["F", "24e", 0.2153, 0, 0]], "relaxed_in": "r²SCAN+U (U = 1 eV on Cr)", "starting_structure": "a calculated one from the Materials Project"}, "ground_state": {"method": "r²SCAN+U", "program": "dft", "energy_above_hull_meV_per_atom": 8, "magnetic_order": "ferromagnetic", "kind_of_order_is_decided_in_this_method": false}, "notes_on_the_results": {"notes": ["Of the 3.08 that the ions add to the mean permittivity, 2.46 comes from the vibration at 98 cm⁻¹ (kinetic energy 49% Rb, 35% F and 15% Cr) and 0.44 from that at 609 cm⁻¹ (54% F and 46% Cr). The polar vibrations' mean frequency, weighted by what each adds and taken over inverse squares, is 109 cm⁻¹.", "The lowest optical vibration's kinetic energy is 100% F, and the highest one's 54% F and 46% Cr.", "Where the gap without exact exchange is narrow or closed, as it is here, HSE06's electronic permittivity can be far off.", "Whether it has a gap depends on its magnetic state, since it is a metal in at least one other that was tried.", "The structure's symmetry forbids piezoelectricity.", "For comparison, the crystal was relaxed again and calculated wholly in PBEsol, with a U of 2.8 eV on Cr. Its volume there is 0.6% larger. Its gap on the k-mesh is then 1.16 eV. That gives a mean electronic permittivity of 2.26 and a static one of 6.34, with the lowest vibration at 52 cm⁻¹. That relaxation, and any run in PBEsol with phonons or Berry phases, count in this record's times, but not in its values.", "The remaining notes are on the crystal's structure and ground state.", "The crystal lies 8 meV per atom above another structure of this formula, one from OQMD in space group P-3m1.", "The magnetic order is undecided, since the lowest states are too close to rank with confidence."]}, "run_times": {"this_property": ["r²SCAN+U finite-difference Γ-point phonons with their ground state (9 atoms, 5×5×5 k-mesh, spin-polarised): 53 s on 16 vCPUs (AMD EPYC).", "r²SCAN+U single point with Berry-phase polarisation (9 atoms, 6×6×6 k-mesh, spin-polarised): 11 s on 4 vCPUs (AMD EPYC).", "r²SCAN+U single point with Berry-phase polarisation, 7 runs (9 atoms, 6×6×6 k-mesh, spin-polarised): 17 to 25 s each on 16 vCPUs (AMD EPYC), summing to 2.4 min.", "HSE06 single point (9 atoms, 4×4×4 k-mesh, spin-polarised): 45 s on 16 vCPUs (AMD EPYC).", "HSE06 DFPT permittivity and Born charges with their ground state (9 atoms, 4×4×4 k-mesh, further k-points of its own for the field's response, spin-polarised): 1.8 min on 32 vCPUs (AMD EPYC).", "PBEsol+U single point, 4 runs (9 atoms, spin-polarised): from 6 s (3×3×3 k-mesh, light settings) to 8 s (4×4×4 k-mesh) on 4 vCPUs (AMD EPYC), summing to 27 s.", "PBEsol+U search for the lowest filling of the orbitals, 2 runs (9 atoms, 16 k-points, spin-polarised, light settings): 3 to 13 s each on 4 vCPUs (AMD EPYC).", "PBEsol+U relaxation (9 atoms, 4×4×4 k-mesh, spin-polarised, 6 steps): 13 s on 4 vCPUs (AMD EPYC).", "PBEsol+U relaxation (9 atoms, 6×6×6 k-mesh, spin-polarised, 2 steps): 8 s on 16 vCPUs (AMD EPYC).", "PBEsol+U single point with band energies, 2 runs (9 atoms, 6×6×6 k-mesh, spin-polarised): 16 s (bands at 27 k-points) and 17 s (bands at 60 k-points) on 4 vCPUs (AMD EPYC).", "PBEsol+U DFPT Γ-point phonons, permittivity and Born charges with their ground state (9 atoms, 5×5×5 k-mesh, further k-points of its own for the field's response, spin-polarised): 37 s on 16 vCPUs (AMD EPYC).", "Together these used 2.4 vCPU-hours."]}}